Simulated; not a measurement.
{"formula": "La2Sc4Ge3O2", "space_group": "I4/mmm", "property": "magnetic moments under pressure", "method": {"name": "r²SCAN, from cells of slightly less and more volume with the shape and atoms relaxed, at 0 K", "program": "dft", "known_error": "In our tests of r²SCAN on three strongly magnetic metals, the net moment's fall with pressure was within 12% of the measured one in two of them, but three times too small in YFe₂, and in 29 crystals whose d ln m/d ln V was 1 or more, another meta-GGA found no magnetic order in half, and typically differed by a factor of two in the rest."}, "notes": ["The remaining notes are on the crystal's structure and ground state.", "r²SCAN can give a metal moments that are too large, or that the real one lacks, and can choose the wrong order."], "values": {"log_moment_slope_with_log_volume": 0.87, "hydrostatic_bulk_modulus_GPa": 88.4}, "structure": {"cell": {"a": 4.318, "c": 23.801}, "sites": [["La", "4e", 0, 0, 0.3046], ["Sc", "8g", 0, 0.5, 0.0763], ["Ge", "2a", 0, 0, 0], ["Ge", "4e", 0, 0, 0.1613], ["O", "4e", 0, 0, 0.4161]], "relaxed_in": "r²SCAN", "starting_structure": "a calculated one from the Alexandria database"}, "ground_state": {"method": "r²SCAN", "program": "dft", "energy_above_hull_meV_per_atom": 27, "magnetic_order": "ferromagnetic", "kind_of_order_is_decided_in_this_method": false}, "notes_on_the_results": {"notes": ["With 2% less and more volume (steps of 0.02 in ln V), and the shape and atoms relaxed, in the same magnetic order, the pressure changes by +1.85 and −1.68 GPa, which is a bulk modulus of 88.4 GPa. Each 1% of volume changes a by 0.27% and c by 0.46%.", "The integral of the spin density's size, which is 0.16 μB per atom, changes by −1.76% when squeezed and by +1.74% when stretched, so d ln m/d ln V is 0.87. The net moment changes by −0.016 and +0.016 μB per formula unit."]}, "run_times": {"this_property": ["r²SCAN relaxation in a fixed cell, 5 runs (11 atoms, 512 k-points, spin-polarised): from 14 s (2 steps) to 42 s (3 steps) on 16 vCPUs, summing to 2.6 min."]}}